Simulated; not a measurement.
{"formula": "Mg2HfNbN4", "space_group": "P2/m", "property": "Bader charges", "method": {"name": "r²SCAN, with Bader's analysis of the density", "program": "our DFT code", "known_error": "In our tests on over 100 crystals, our DFT code's and VASP's mean charges of an element differed by 0.01 e in the median, and by about 0.3 e at most, in perchlorates, where our DFT code's match a calculation with all the electrons."}, "notes": ["A Bader charge is not an oxidation state: in a salt it's usually smaller, and in an alloy it also counts how the atoms share the space.", "Our own script averages the atoms' charges, and gives any maximum of the density on a bond between two like atoms of a non-metal or metalloid to those atoms.", "Electrons between the atoms, as in an electride, count as an atom's unless the density has a maximum there.", "The values leave out spin–orbit coupling."], "structure": {"cell": {"a": 5.415, "b": 3.111, "c": 5.428, "beta": 109.21}, "sites": [["Mg", "1a", 0, 0, 0], ["Mg", "1e", 0.5, 0.5, 0], ["Hf", "1f", 0, 0.5, 0.5], ["Nb", "1g", 0.5, 0, 0.5], ["N", "2m", 0.2521, 0, 0.7395], ["N", "2n", 0.2545, 0.5, 0.2578]], "relaxed_in": "r²SCAN", "starting_structure": "a calculated one from the Alexandria database"}, "values": {"mean_charges_e": {"Mg": 1.73, "Hf": 2.3, "Nb": 2.17, "N": -1.98}, "mean_basin_volumes_Å3": {"Mg": 4.7, "Hf": 10.2, "Nb": 10.4, "N": 14.1}}, "ground_state": {"method": "r²SCAN", "program": "our DFT code", "energy_above_hull_meV_per_atom": 72, "magnetic_order": "none"}, "run_times": {"this_property": ["Our DFT code, r²SCAN single point with Bader charges (8 atoms, 1,008 k-points): 6 s on 16 vCPUs (AMD EPYC)."]}}